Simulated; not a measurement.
{"formula": "Bi2O3", "space_group": "Fdd2", "property": "Bader charges", "method": {"name": "r²SCAN, with Bader's analysis of the density", "program": "our DFT code", "known_error": "In our tests on over 100 crystals, our DFT code's and VASP's mean charges of an element differed by 0.01 e in the median, and by about 0.3 e at most, in perchlorates, where our DFT code's match a calculation with all the electrons."}, "notes": ["A Bader charge is not an oxidation state: in a salt it's usually smaller, and in an alloy it also counts how the atoms share the space.", "Our own script averages the atoms' charges, and gives any maximum of the density on a bond between two like atoms of a non-metal or metalloid to those atoms.", "The values leave out spin–orbit coupling.", "The remaining notes are on the crystal's structure and ground state.", "With spin–orbit coupling a gap in r²SCAN is usually too narrow, so it needn't be nearer the real one than the gap without."], "structure": {"cell": {"a": 8.197, "b": 9.986, "c": 8.653}, "sites": [["Bi", "16b", 0.0257, 0.2089, 0], ["O", "8a", 0, 0, 0.1175], ["O", "16b", 0.0354, 0.135, 0.7618]], "relaxed_in": "r²SCAN", "starting_structure": "a calculated one from the Alexandria database"}, "values": {"mean_charges_e": {"Bi": 1.87, "O": -1.25}, "mean_basin_volumes_Å3": {"Bi": 20.8, "O": 15.6}}, "ground_state": {"method": "r²SCAN", "program": "our DFT code", "energy_above_hull_meV_per_atom": 151, "magnetic_order": "none"}, "notes_on_the_results": {"notes": ["The remaining notes are on the crystal's structure and ground state.", "The crystal lies 151 meV per atom above another structure of this formula, a measured one (COD 1526458) in space group P2_1/c.", "Without spin–orbit coupling, a wide gap in r²SCAN of an oxide of Bi is typically within about 10% of the measured edge of absorption."]}, "run_times": {"this_property": ["Our DFT code, r²SCAN single point with Bader charges (10 atoms, 245 k-points): 24 s on 4 vCPUs (Intel Xeon)."]}}